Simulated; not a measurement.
{"formula": "Li3ErY2Se6", "space_group": "C2/m", "property": "refractive index and optical absorption", "method": {"name": "r²SCAN by independent particles, moved to HSE06's gap, without excitons, local fields, phonons or spin–orbit coupling", "program": "our DFT code", "known_error": "We have no test with 4f electrons held in the core, and in our tests on 54 other crystals with direct gaps over 1.2 eV, it missed the refractive index measured below the gap by 3% on average."}, "notes": ["The 4f electrons of Er are held in the core, so every transition from or to them is missing, and the real crystal can absorb light below these onsets.", "The onsets share the error of HSE06's gap. In our tests on six semiconductors with 4f electrons in the core, HSE06's gap was narrower than the measured one, mostly an edge of absorption, by 0.35 eV on average and by up to 0.6.", "Coordinates of k are in the reciprocal axes of the conventional cell.", "The remaining notes are on the crystal's structure and ground state.", "Er is calculated as trivalent, with its 4f electrons held in the core, so their moment and levels are left out. Its PAW file is pslibrary's, regenerated with an added f projector that was set by agreement with VASP.", "The gap in r²SCAN is usually too narrow, but the 4f levels that are left out, above all Pr's and Tb's, can really lie inside a wide gap, and make the real one narrower still."], "caution": "Some of these results are doubtful; see the notes after them.", "values": {"refractive_index_at_long_wavelengths": 2.45, "electronic_permittivity": 6.01, "refractive_index_at_589_nm": 2.61, "refractive_index_at_589_nm_by_polarisation": {"perpendicular to the ab plane": 2.52, "along a": 2.66, "along b": 2.66}, "birefringence_at_long_wavelengths": 0.1, "birefringence_at_589_nm": 0.137, "abbe_number": null, "onset_of_direct_absorption_at_1_per_μm_eV": 3.58, "onset_above_band_gap_eV": 1.17, "onset_of_direct_absorption_at_10_per_μm_eV": 3.63, "direct_absorption_at_589_nm_per_μm": 0, "efficiency_of_an_ideal_solar_cell_0.5_μm_thick_by_direct_absorption_percent": 0.7}, "structure": {"cell": {"a": 7.011, "b": 12.146, "c": 6.895, "beta": 109.81}, "sites": [["Li", "2a", 0, 0, 0], ["Li", "4g", 0, 0.3338, 0], ["Er", "2d", 0, 0.5, 0.5], ["Y", "4h", 0, 0.1667, 0.5], ["Se", "4i", 0.2529, 0, 0.7506], ["Se", "8j", 0.2489, 0.3347, 0.751]], "relaxed_in": "r²SCAN", "starting_structure": "a calculated one from the Alexandria database"}, "ground_state": {"method": "r²SCAN", "program": "our DFT code", "energy_above_hull_meV_per_atom": 0, "magnetic_order_without_4f_moments": "none"}, "notes_on_the_results": {"notes": ["Every transition is moved up by 0.44 eV, which makes the least direct gap 2.99 eV, as in HSE06. The band gap in HSE06 is 2.41 eV, and without phonons nothing is absorbed between the two.", "The transition across r²SCAN's least direct gap, at a point near k = (0.01, 0.75, 0), is forbidden or nearly so: its Kane energy 2|p|²/m is under 0.01 eV. The first transition at that point whose mean Kane energy is 1 eV or more lies 0.70 eV higher.", "Direct absorption that is under 1 per μm, but can still matter in a thick piece, begins at the least direct gap of 2.99 eV.", "The polarisations' onsets lie close together: their spread, from where one reaches 1 per μm to where all do, is 0.02 eV.", "Up to 10 eV, the mean ε₂, smoothed by 0.1 eV, has peaks of 13 at 4.0 eV and 10 at 6.3 eV.", "The mean index rises by 0.1436 from 656 to 486 nm, for an Abbe number of 11.3, which doesn't count, since with phonons the crystal would absorb some of that light across its indirect gap.", "Sunlight (AM1.5G) offers 7.4 mA/cm² above the band gap of 2.41 eV, of which a film 500 nm thick on a mirror, with no reflection at its front, absorbs 0.3 by direct transitions. With only the radiative loss of a perfect absorber with that gap, a film's efficiency would be 0.7%. With so indirect a gap a real film also absorbs with a phonon's help, as silicon does, and could be far more efficient."]}, "run_times": {"this_property": ["Our DFT code, HSE06 single point with band energies (12 atoms, 36 k-points, bands at 3 k-points): 1.9 min on 16 vCPUs (Intel Xeon).", "Our DFT code, r²SCAN single point with independent-particle optics (12 atoms, 4×4×4 k-mesh, 136 bands, k·p interpolation between the k-points): 3.1 min on 4 vCPUs (Intel Xeon).", "Our DFT code, r²SCAN single point with independent-particle optics (12 atoms, 4×4×4 k-mesh, 1 k-point for the optics, 39 empty bands): 28 s on 4 vCPUs (Intel Xeon).", "Together these used 45 vCPU-minutes."]}}